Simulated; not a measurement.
{"formula": "CoTi2O5", "space_group": "Cmcm", "property": "Bader charges", "method": {"name": "r²SCAN+U (U = 2.3 eV on Co and 1.4 eV on Ti), with Bader's analysis of the density", "program": "our DFT code", "known_error": "In our tests on over 100 crystals, our DFT code's and VASP's mean charges of an element differed by 0.01 e in the median, and by about 0.3 e at most, in perchlorates, where our DFT code's match a calculation with all the electrons."}, "notes": ["Sites are numbered by element in the order of the structure's list, and are given only where an element's atoms differ by 0.05 e or more.", "A Bader charge is not an oxidation state: in a salt it's usually smaller, and in an alloy it also counts how the atoms share the space.", "Our own script averages the atoms' charges, and gives any maximum of the density on a bond between two like atoms of a non-metal or metalloid to those atoms.", "The remaining notes are on the crystal's structure and ground state.", "In our tests on oxides, the gap in r²SCAN with a U missed measured ones by 0.5 eV on average, and was about as often too wide as too narrow.", "r²SCAN+U can choose the wrong magnetic order, or give one to a crystal that really has none."], "structure": {"cell": {"a": 3.725, "b": 9.754, "c": 10.114}, "sites": [["Co", "4c", 0, 0.1906, 0.25], ["Ti", "8f", 0, 0.1337, 0.5673], ["O", "4c", 0, 0.786, 0.25], ["O", "8f", 0, 0.0466, 0.1114], ["O", "8f", 0, 0.3137, 0.0599]], "relaxed_in": "r²SCAN+U (U = 2.3 eV on Co and 1.4 eV on Ti)", "starting_structure": "a calculated one from the Materials Project"}, "values": {"mean_charges_e": {"Co": 1.43, "Ti": 2.38, "O": -1.24}, "charges_of_unlike_sites_e": {"O1": -1.3, "O2": -1.18, "O3": -1.27}, "mean_basin_volumes_Å3": {"Co": 9.9, "Ti": 7.0, "O": 13.6}}, "ground_state": {"method": "r²SCAN+U", "program": "our DFT code", "energy_above_hull_meV_per_atom": 0, "magnetic_order": "antiferromagnetic"}, "run_times": {"this_property": ["Our DFT code, r²SCAN+U single point with Bader charges (32 atoms, 120 k-points, spin-polarised): 48 s on 16 vCPUs (AMD EPYC)."]}}